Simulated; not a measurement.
{"formula": "TiO2", "space_group": "I4_1/amd", "property": "point defect", "of": {"defect": "Cl on O's site"}, "method": {"name": "HSE06 supercell at one k-point, with the atoms relaxed from where r²SCAN left them after a search in PBEsol, and corrected for its size, with r²SCAN's changes of energy in a larger supercell of 144 atoms", "program": "VASP 6.6.1, with our DFT code for the band gap and the permittivities, and pydefect 0.10.1 for the correction", "known_error": "Twenty donors' levels were 0.13 eV from measured ones on average, but the eight deeper than 0.1 eV were 0.3 off and the worst 1.2; those tests had no larger supercell and no relaxation in the hybrid."}, "notes": ["Charges from +1 to −1 were calculated, in a supercell of 72 atoms whose images lie 9.6 Å apart. There, at one mean-value k-point, away from Γ, VASP relaxed eight defect structures with PBEsol, and then, with r²SCAN, the best at each charge that the defect held. A relaxation stops, often at its first step in the second functional, once it is predicted to gain under 4 meV more in the first or 8 meV in the second, and that gain is counted. One that runs out of steps may have up to 50 meV left. The size correction (after Kumagai and Oba) uses a static permittivity of 27 to 57 by axis.", "A DX centre isn't ruled out, since the search has missed that deep state of charge −1 in other such donors. Only the nearest neighbours are listed, so longer bonds may be left out.", "A shallow level's depth isn't the hybrid's own, since the model takes its mass and permittivity from the study in r²SCAN. In such a compound of Ti, HSE06's gap may be too wide as well as too narrow, and the levels' depths err with it.", "The remaining notes are on the crystal's structure and ground state.", "The gap in r²SCAN is typically 20 to 30% too narrow, by our tests."], "caution": "Some of these results are doubtful; see the notes after them.", "structure": {"origin_choice": 2, "cell": {"a": 3.778, "c": 9.583}, "sites": [["Ti", "4a", 0, 0.75, 0.125], ["O", "8e", 0, 0.25, 0.0823]], "relaxed_in": "r²SCAN", "starting_structure": "a measured one from the Crystallography Open Database"}, "values": {"host_band_gap_eV": 3.67, "stable_charges": [1, 0], "transition_levels": [{"charges": "+1/0", "above_valence_band_eV": 3.67, "below_conduction_band_eV": 0.0, "kind": "shallow donor"}]}, "ground_state": {"method": "r²SCAN", "program": "our DFT code", "energy_above_hull_meV_per_atom": 0, "magnetic_order": "none"}, "notes_on_the_results": {"notes": ["VASP then relaxed the perfect cell and two of the defect's structures in HSE06, on the same lattice. The perfect cell's atoms moved by up to 0.01 Å, which gained 0.03 eV, and the defect's structures were given the same moves beforehand. The valence-band top is the perfect cell's highest level, moved by r²SCAN's step from its k-point to the true top. The gap of 3.67 eV is HSE06's by our DFT code on r²SCAN's structure, plus the 0.03 eV by which relaxing widened it at the cell's k-point.", "With r²SCAN, VASP also relaxed the states that are stable or nearly so in a larger supercell, of 144 atoms whose images lie 12.2 Å apart, and corrected them likewise. That changed their energies by +0.03 eV at +1. HSE06 wasn't run in that cell, and its energies at those charges are given the same changes.", "As the Fermi level rises through the gap, the defect's charge goes from +1 to 0. (+1/0) is shallow: no deeper state of its electron was found, and a hydrogen-like model with a calculated band mass of 0.63 free-electron masses binds it by under 0.01 eV. No negative state was found to be stable in the gap.", "Counting from the valence-band top, the study from r²SCAN's energies, in HSE06's gap of 3.64 eV on r²SCAN's structure, has (+1/0) shallow, under 0.01 eV from the conduction-band bottom by a hydrogen-like model.", "At a charge of +1, it has 3 Ti at 2.28 to 2.45 Å and 2 O at 2.67 Å, where O had 3 Ti at 1.94 to 1.98 Å and 2 O at 2.45 Å, and lies 0.4 Å off the site.", "In HSE06 some of the charge is in a band at a charge of 0, so that state is left out.", "The defect's own relaxation in HSE06 gained 0.01 eV at +1.", "These further numbers aren't settled. A state at a charge of 0 isn't counted, since some of the charge is in a band. If it is counted, then by HSE06's own states, at +1 and 0, (+1/0) lies 0.07 eV inside the conduction band. The energy of so spread an electron depends on the cell. At its one k-point, the perfect crystal's lowest empty level lies 0.39 eV above the conduction-band bottom, and the electron gains up to 0.16 eV by exchange with itself."]}, "run_times": {"this_property": ["Our DFT code, r²SCAN single point (6 atoms, 147 k-points): 3 s on 4 vCPUs (AMD EPYC).", "Our DFT code, HSE06 single point with band energies (6 atoms, 147 k-points, bands at 5 k-points): 23 s on 16 vCPUs (AMD EPYC).", "Our DFT code, r²SCAN single point with band energies (6 atoms, 243 k-points, bands at 4 k-points): 7 s on 4 vCPUs (AMD EPYC).", "Our DFT code, r²SCAN DFPT Γ-point phonons, permittivity and Born charges with their ground state (6 atoms, 200 k-points, further k-points of its own for the field's response): 23 s on 4 vCPUs (Intel Xeon).", "pydefect, finite-size charge corrections, 13 runs: 2 to 3 s each on 4 vCPUs, summing to 33 s.", "Its runs, timed or not, include those on the perfect crystal, and the semilocal search for the defect's structures."]}}